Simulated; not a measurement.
{"formula": "V2Fe4GeSi", "space_group": "P4/mmm", "property": "plasma frequency and Fermi velocity", "method": {"name": "r²SCAN", "program": "The DFT code and BoltzTraP2 26.3.1", "known_error": "In our tests on 28 metals, its plasma frequencies missed the measured ones by 13% in the median and were mostly too high, most of all in the magnets Fe and FeSn, at 1.7 and 2.6 times the measured."}, "notes": ["BoltzTraP2 interpolated the bands from 510 irreducible k-points. The sums over the Fermi surface are at 300 K, without spin–orbit coupling, averaged over magnetic domains. The plasma frequency is Drude's, unscreened. All electrons are taken to have one mean free path λ, which isn't calculated. Correlations that make electrons heavier are left out.", "These are the figures of the magnetic order that is given, and can change much with that order.", "The remaining notes are on the crystal's structure and ground state.", "r²SCAN puts the magnetic metals Cr, Fe and Co too low in energy beside many of their compounds, so one that has been made can seem unstable, most of all where that element is among its competing phases.", "r²SCAN can give a metal moments that are too large, or that the real one lacks, and can choose the wrong order."], "caution": "The crystal's structure or ground state is in some doubt; see the notes after the results.", "values": {"plasma_frequency_eV": 3.61, "rms_fermi_velocity_1e5_m_per_s": 4.07, "resistivity_times_mean_free_path_1e-16_ohm_m2": 16.3, "lowest_plasma_frequency_eV": 3.26, "highest_plasma_frequency_eV": 4.22, "resistivity_times_mean_free_path_along_best_axis_1e-16_ohm_m2": 12.4, "resistivity_times_mean_free_path_along_worst_axis_1e-16_ohm_m2": 19.4}, "structure": {"cell": {"a": 3.997, "c": 5.763}, "sites": [["V", "1a", 0, 0, 0], ["V", "1d", 0.5, 0.5, 0.5], ["Fe", "4i", 0, 0.5, 0.2452], ["Ge", "1b", 0, 0, 0.5], ["Si", "1c", 0.5, 0.5, 0]], "relaxed_in": "r²SCAN", "starting_structure": "a calculated one from the Open Quantum Materials Database"}, "ground_state": {"method": "r²SCAN", "program": "dft", "energy_above_hull_meV_per_atom": 36, "magnetic_order": "antiferromagnetic"}, "notes_on_the_results": {"notes": ["The plasma frequency is 3.26 eV in the ab plane and 4.22 along c, with a root mean square of 3.61. On their own k-mesh, these sums have 0.35 states per eV and atom at the Fermi level.", "The resistivity times λ is 19.4 × 10⁻¹⁶ Ω m² in the ab plane and 12.4 along c, with a harmonic mean of 16.3.", "The remaining notes are on the crystal's structure and ground state.", "In its magnetic order, a distortion strains the crystal by up to 1.9%, which is averaged out in the structure that is given."]}, "run_times": {"this_property": ["r²SCAN single point with band energies, 6 runs (16 atoms, 490 k-points, spin-polarised): from 44 s (bands at 80 k-points) to 64 s (bands at 320 k-points) on 16 vCPUs (AMD EPYC), summing to 5.3 min.", "BoltzTraP2, band interpolation and Boltzmann transport, 3 runs (16 atoms): from 6 s (18 bands, 80 irreducible k-points) to 6 s (18 bands, 510 irreducible k-points) on 4 vCPUs (AMD EPYC), summing to 18 s.", "Together these used 87 vCPU-minutes."]}}